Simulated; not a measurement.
{"formula": "Ca2Cu2Si", "space_group": "C2/c", "property": "electric field gradients and quadrupole couplings", "method": {"name": "r²SCAN", "program": "dft", "known_error": "In our tests on 74 crystals, 83 quadrupole couplings of various elements lay typically 10% from the measured ones, and within 25% four times in five, though small ones can be far off."}, "notes": ["The gradients are for atoms at rest. Vzz is the tensor's principal value of largest size. A coupling is the size of eQVzz/h, for the isotope's tabulated quadrupole moment Q (Stone, IAEA, INDC(NDS)-0833, 2021)."], "caution": "Some of these results are doubtful; see the notes after them.", "values": {"sites": {"Ca": {"Vzz_1e21_V_per_m2": 1.89, "asymmetry": 0.77, "isotope": "43Ca", "quadrupole_coupling_size_MHz": 1.86, "highest_NQR_line_MHz": 0.374}, "Cu": {"Vzz_1e21_V_per_m2": 8.8, "asymmetry": 0.05, "Vzz_axis": "at 87° to its shortest bond (to Si)", "isotope": "63Cu", "quadrupole_coupling_size_MHz": 46.8, "highest_NQR_line_MHz": 23.4}, "Si": {"Vzz_1e21_V_per_m2": -1.09, "asymmetry": 0.23}}}, "structure": {"cell": {"a": 9.236, "b": 5.514, "c": 7.836, "beta": 102.12}, "sites": [["Ca", "8f", 0.1535, 0.1235, 0.1558], ["Cu", "8f", 0.1246, 0.3745, 0.5015], ["Si", "4e", 0, 0.6254, 0.25]], "relaxed_in": "r²SCAN", "starting_structure": "a calculated one from the Alexandria database"}, "ground_state": {"method": "r²SCAN", "program": "dft", "energy_above_hull_meV_per_atom": 27, "magnetic_order": "none"}, "notes_on_the_results": {"notes": ["Among the atoms of Cu, Vzz lies along 2 different directions.", "By Löwdin's projections, Cu's d orbitals hold 9.74 electrons, and dxy + dx²−y² − (dxz + dyz)/2 − dz² is −0.02, with z along the axis of Vzz. These counts move charge from anions to cations, so they compare only between sites with like neighbours, and to about 0.03 electron. A positive imbalance makes Vzz more positive, but uneven p orbitals, which aren't counted, often outweigh it.", "At Ca and Si, a coarser mesh of k-points may change the gradient by up to a quarter, or by 0.04 × 10²¹ V/m² where it is small."]}, "run_times": {"this_property": ["r²SCAN single point with electric field gradients, 2 runs (10 atoms): 17 s (1,008 k-points) and 29 s (2,025 k-points) on 16 vCPUs (AMD EPYC).", "r²SCAN single point (10 atoms, 486 k-points): 15 s on 16 vCPUs (AMD EPYC).", "Together these used 16 vCPU-minutes."]}}